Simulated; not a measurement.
{"formula": "Hf3Pd2Si4", "space_group": "C2/m", "property": "plasma frequency and Fermi velocity", "method": {"name": "r²SCAN", "program": "The DFT code and BoltzTraP2 26.3.1", "known_error": "In our tests on 28 metals, its plasma frequencies missed the measured ones by 13% in the median and were mostly too high, most of all in the magnets Fe and FeSn, at 1.7 and 2.6 times the measured."}, "notes": ["BoltzTraP2 interpolated the bands from 1171 irreducible k-points. The sums over the Fermi surface are at 300 K, without spin–orbit coupling. The plasma frequency is Drude's, unscreened. All electrons are taken to have one mean free path λ, which isn't calculated. Correlations that make electrons heavier are left out."], "structure": {"cell": {"a": 10.049, "b": 3.968, "c": 7.828, "beta": 110.95}, "sites": [["Hf", "2a", 0, 0, 0], ["Hf", "4i", 0.3734, 0, 0.3031], ["Pd", "4i", 0.3318, 0, 0.6719], ["Si", "4i", 0.0823, 0, 0.4194], ["Si", "4i", 0.2785, 0, 0.9379]], "relaxed_in": "r²SCAN", "starting_structure": "a calculated one from the Alexandria database"}, "values": {"plasma_frequency_eV": 2.95, "rms_fermi_velocity_1e5_m_per_s": 3.94, "resistivity_times_mean_free_path_1e-16_ohm_m2": 24.2, "lowest_plasma_frequency_eV": 2.7, "highest_plasma_frequency_eV": 3.36, "resistivity_times_mean_free_path_along_best_axis_1e-16_ohm_m2": 19.8, "resistivity_times_mean_free_path_along_worst_axis_1e-16_ohm_m2": 28.3}, "ground_state": {"method": "r²SCAN", "program": "dft", "energy_above_hull_meV_per_atom": 91, "magnetic_order": "none"}, "notes_on_the_results": {"notes": ["The plasma frequency is 3.36 eV at 7° from [101], 2.76 at 8° from [10−1] and 2.70 along b, with a root mean square of 2.95. On their own k-mesh, these sums have 0.35 states per eV and atom at the Fermi level.", "The resistivity times λ is 19.8 × 10⁻¹⁶ Ω m² at 4° from [101], 26.1 at 11° from [10−1] and 28.3 along b, with a harmonic mean of 24.2."]}, "run_times": {"this_property": ["r²SCAN single point with band energies, 5 runs (9 atoms, 375 k-points): from 24 s (bands at 163 k-points) to 37 s (bands at 1,171 k-points) on 16 vCPUs (Intel Xeon), summing to 2.5 min.", "BoltzTraP2, band interpolation and Boltzmann transport, 3 runs (9 atoms, 5 bands): from 4 s (163 irreducible k-points) to 12 s (1,171 irreducible k-points) on 4 vCPUs (AMD EPYC), summing to 21 s.", "Together these used 41 vCPU-minutes."]}}